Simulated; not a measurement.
{"formula": "Sr3Mg2Cu2P4", "space_group": "P-3m1", "property": "large polarons", "method": {"name": "r²SCAN, by Fröhlich's model and Feynman's solution of it, from the band masses, the Born charges and the vibrations at Γ", "program": "dft", "known_error": "In our tests on six simple semiconductors and halides, the electrons' coupling lay within 20% of the value that follows from measurements in five (listed by Devreese, arXiv:cond-mat/0004497) and was half of it in CuCl (whose measured phonon we took from memory), and holes, edges of d or f bands and compounds of Pb, Bi or Po weren't tested."}, "notes": ["Masses are in electron masses, at the polar phonons' energy from each band edge, and α is the Fröhlich coupling. The model leaves out short-range forces, which can trap a carrier whatever its α."], "caution": "Some of these results are doubtful; see the notes after them.", "values": {"electron_frohlich_coupling": 0.797, "electron_polaron_binding_meV": 27, "electron_polaron_mass_m_e": 0.77, "hole_frohlich_coupling": 0.664, "hole_polaron_binding_meV": 23, "hole_polaron_mass_m_e": 0.39, "mean_longitudinal_polar_phonon_meV": 34}, "structure": {"cell": {"a": 4.19, "c": 15.743}, "sites": [["Sr", "1a", 0, 0, 0], ["Sr", "2c", 0, 0, 0.2664], ["Mg", "2d", "1/3", "2/3", 0.4406], ["Cu", "2d", "1/3", "2/3", 0.8665], ["P", "2d", "1/3", "2/3", 0.1332], ["P", "2d", "1/3", "2/3", 0.6093]], "relaxed_in": "r²SCAN", "starting_structure": "a calculated one, made by putting other elements into a structure from the Materials Project or the Crystallography Open Database and relaxing it with the learned potential PET-OMat"}, "ground_state": {"method": "r²SCAN", "program": "dft", "energy_above_hull_meV_per_atom": 11, "magnetic_order": "none"}, "notes_on_the_results": {"notes": ["ε∞ is 8.81 and ε₀ is 15.2, and 1/ε∞ − 1/ε₀, as a mean over directions, is 0.0480. The longitudinal polar modes that screen most lie between 19 and 46 meV.", "Electrons, at L: the conductivity mass is 0.67, and α uses ⟨√m⟩² = 0.66. Summed over the polar modes, α is 0.80, and with a mean phonon of 34 meV the length √(ħ/2mω) is 13.1 Å. The polaron is bound by 27.1 meV, and its mass is 0.77.", "Holes, at Γ: the conductivity mass is 0.34, and α uses ⟨√m⟩² = 0.41, over 2 bands. Summed over the polar modes, α is 0.66, and with a mean phonon of 34 meV the length √(ħ/2mω) is 16.6 Å. The polaron is bound by 22.7 meV, and its mass is 0.39. With the band's anisotropy, the coupling adds to the polaron's mass, to first order, as α = 0.89 would in a round band. By direction and band, the masses run from about 0.099 to 10 or more, so one mass stands for them only roughly.", "Each band within 0.12 eV of an edge is calculated out to 0.4 Å⁻¹ from it, and interpolated smoothly between the calculated directions. The conductivity mass is from the carriers' mean squared speed in those bands, by Boltzmann's weights. Their kT is set to two fifths of the phonons' energy, so that a parabolic band's current would be carried at that energy.", "For the coupling and the range of masses, a band is taken as a parabola in each direction, which understates α and the polaron's mass where it flattens further out. Where it doesn't reach the phonons' energy, the parabola is fitted where it comes nearest to that, and is rough. In the coupling, a split-off band counts by its Boltzmann factor at 300 K, or is left out if it's over 0.04 eV away and flat in some direction. A polaron's mass is the conductivity mass times the factor that Feynman's whole solution gives for the ellipsoid that best fits its band.", "With so narrow a calculated gap, ε∞ and a light band's mass can be far off, and the polarons' values with them.", "The remaining notes are on the crystal's structure and ground state.", "At its size, the gap in r²SCAN is typically 20 to 40% too narrow, by our tests, and can be under half the real one."]}, "run_times": {"this_property": ["r²SCAN DFPT Γ-point phonons, permittivity and Born charges with their ground state (11 atoms, 144 k-points, 576-point k-mesh for the density and further k-points of its own for the field's response): 67 s on 16 vCPUs (AMD EPYC).", "r²SCAN single point with band energies (11 atoms, 144 k-points, bands at 98 k-points): 8 s on 16 vCPUs (Intel Xeon).", "r²SCAN single point with band energies (11 atoms, 144 k-points, bands at 56 k-points): 16 s on 4 vCPUs (AMD EPYC).", "r²SCAN single point with band energies (11 atoms, 144 k-points, bands at 169 k-points): 93 s on 4 vCPUs (Intel Xeon).", "Together these used 27 vCPU-minutes."]}}